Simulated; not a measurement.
{"formula": "K3Ac(BO3)2", "space_group": "P-3m1", "property": "electric field gradients and quadrupole couplings", "method": {"name": "r²SCAN", "program": "dft", "known_error": "In our tests on 74 crystals, 83 quadrupole couplings of various elements lay typically 10% from the measured ones, and within 25% four times in five, though small ones can be far off."}, "notes": ["The gradients are for atoms at rest. Vzz is the tensor's principal value of largest size. A coupling is the size of eQVzz/h, for the isotope's tabulated quadrupole moment Q (Stone, IAEA, INDC(NDS)-0833, 2021). A site's number counts its element's sites in the structure's order.", "We haven't compared a gradient at Ac with measurement, so the known error doesn't cover it.", "The values leave out spin–orbit coupling.", "The remaining notes are on the crystal's structure and ground state.", "The gap in r²SCAN is typically 20 to 30% too narrow, by our tests."], "values": {"sites": {"K1": {"Vzz_1e21_V_per_m2": -2.14, "asymmetry": 0.0, "isotope": "39K", "quadrupole_coupling_size_MHz": 3.12, "highest_NQR_line_MHz": 1.56}, "K2": {"Vzz_1e21_V_per_m2": 4.47, "asymmetry": 0.0, "isotope": "39K", "quadrupole_coupling_size_MHz": 6.52, "highest_NQR_line_MHz": 3.26}, "Ac": {"Vzz_1e21_V_per_m2": -24.4, "asymmetry": 0.0}, "B": {"Vzz_1e21_V_per_m2": 2.68, "asymmetry": 0.0, "Vzz_axis": "along c", "isotope": "11B", "quadrupole_coupling_size_MHz": 2.63, "highest_NQR_line_MHz": 1.32}, "O": {"Vzz_1e21_V_per_m2": -5.61, "asymmetry": 0.61, "isotope": "17O", "quadrupole_coupling_size_MHz": 3.47, "highest_NQR_line_MHz": 0.98}}}, "structure": {"cell": {"a": 5.698, "c": 7.009}, "sites": [["K", "1a", 0, 0, 0], ["K", "2d", "1/3", "2/3", 0.2043], ["Ac", "1b", 0, 0, 0.5], ["B", "2d", "1/3", "2/3", 0.7285], ["O", "6i", 0.1932, 0.8068, 0.7299]], "relaxed_in": "r²SCAN", "starting_structure": "a calculated one from the Alexandria database"}, "ground_state": {"method": "r²SCAN", "program": "dft", "energy_above_hull_meV_per_atom": 0, "magnetic_order": "none"}, "notes_on_the_results": {"notes": ["By Löwdin's projections, B's p orbital along the axis of Vzz holds 0.59 electrons, and the two across it 0.65 each on average. These counts move charge from anions to cations, so they compare only between sites with like neighbours, and to about 0.03 electron. In our tests an imbalance of under 0.2 electron followed the gradient poorly."]}, "run_times": {"this_property": ["r²SCAN single point with electric field gradients (12 atoms, 243 k-points): 17 s on 4 vCPUs (Intel Xeon).", "r²SCAN single point (12 atoms, 243 k-points): 22 s on 4 vCPUs (Intel Xeon).", "Together these used 2.6 vCPU-minutes."]}}